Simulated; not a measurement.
{"formula": "Mg2FeRuO6", "space_group": "R3", "property": "effective masses", "method": {"name": "r²SCAN+U without spin–orbit coupling or phonons, as the bare bands' conductivity masses, averaged over each edge's carriers at 300 K", "program": "The DFT code and BoltzTraP2 26.3.1"}, "notes": ["A carrier's mass is the harmonic mean over directions.", "The distance to the next band is the least at one k-point, among the states within 0.1 eV of the edge.", "A density-of-states mass is that of one band with both spins which would hold as many carriers.", "The moments are held in their order, which a real crystal may have lost at 300 K. Another order, even of nearly the same energy, can halve or double a heavy mass.", "These masses can depend strongly on the U, and with the same U two codes differed by a quarter in one of our tests. Real carriers in such a crystal may hop as small polarons, which are left out.", "Coordinates of k are in the reciprocal axes of the conventional cell.", "The remaining notes are on the crystal's structure and ground state.", "r²SCAN+U can choose the wrong magnetic order, or give one to a crystal that really has none."], "caution": "Some of these results are doubtful; see the notes after them.", "values": {"electron_mass_mₑ": 2.4, "electron_masses_by_direction_mₑ": {"in the ab plane": 1.9, "along c": 4.4}, "electron_density_of_states_mass_mₑ": 3.1, "effective_density_of_conduction_states_at_300_K_per_cm3": 1.4e+20, "conduction_bottom_at": "zone-boundary point k = (0.5, 0, 0.5)", "distance_to_the_next_conduction_band_of_its_spin_eV": 0.23, "distance_to_the_conduction_bottom_of_the_other_spin_eV": 0.84, "hole_mass_mₑ": 3.3, "hole_masses_by_direction_mₑ": {"in the ab plane": 3.3, "along c": 3.5}, "hole_density_of_states_mass_mₑ": 6.6, "effective_density_of_valence_states_at_300_K_per_cm3": 4.2e+20, "valence_top_at": "zone-boundary point k = (0, 0.5, 1)", "distance_to_the_next_valence_band_of_its_spin_eV": 0.15, "distance_to_the_valence_top_of_the_other_spin_eV": 0.35}, "structure": {"cell": {"a": 5.091, "c": 13.684}, "sites": [["Mg", "3a", 0, 0, 0], ["Mg", "3a", 0, 0, 0.4977], ["Fe", "3a", 0, 0, 0.2115], ["Ru", "3a", 0, 0, 0.7031], ["O", "9b", 0.0395, 0.3448, 0.772], ["O", "9b", 0.0416, 0.6826, 0.2743]], "relaxed_in": "r²SCAN+U (U = 2.5 eV on Fe)", "starting_structure": "a calculated one from the Alexandria database"}, "ground_state": {"method": "r²SCAN+U", "program": "dft", "energy_above_hull_meV_per_atom": 6, "magnetic_order": "ferrimagnetic"}, "notes_on_the_results": {"notes": ["The gap of these bands, 1.22 eV, is well under HSE06's, 2.49, but HSE06 can overstate the gaps of such compounds, so either may be the nearer.", "The remaining notes are on the crystal's structure and ground state.", "The crystal has moments on Ru, which has no U, and in our tests on such compounds the gap in r²SCAN+U was typically a third of HSE06's.", "The ground state leaves out spin–orbit coupling, which is strong on Ru, and can change or remove the moments, and with them the order and any gap."], "on_the_method": {"known_error": "We have no test on magnets or on bands as narrow as its holes', whose masses depend strongly on the functional and the U, and whose real carriers often hop as small polarons."}}, "run_times": {"this_property": ["r²SCAN+U single point with band energies, 5 runs (10 atoms, 432 k-points, spin-polarised): from 13 s (bands at 90 k-points) to 30 s (bands at 320 k-points) on 16 vCPUs (AMD EPYC), summing to 1.8 min.", "BoltzTraP2, band interpolation and Boltzmann transport (10 atoms, 8 bands, 447 irreducible k-points): 14 s on 4 vCPUs (AMD EPYC).", "Together these used 29 vCPU-minutes."]}}